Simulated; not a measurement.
{"formula": "ZrCu4Al2", "space_group": "P2_1/m", "property": "Bader charges", "method": {"name": "r²SCAN, with Bader's analysis of the density", "program": "our DFT code", "known_error": "In our tests on over 100 crystals, our DFT code's and VASP's mean charges of an element differed by 0.01 e in the median, and by about 0.3 e at most, in perchlorates, where our DFT code's match a calculation with all the electrons."}, "notes": ["Sites are numbered by element in the order of the structure's list, and are given only where an element's atoms differ by 0.05 e or more.", "A Bader charge is not an oxidation state: in a salt it's usually smaller, and in an alloy it also counts how the atoms share the space.", "Our own script averages the atoms' charges, and gives any maximum of the density on a bond between two like atoms of a non-metal or metalloid to those atoms.", "Electrons between the atoms, as in an electride, count as an atom's unless the density has a maximum there."], "values": {"mean_charges_e": {"Zr": 1.56, "Cu": -1.07, "Al": 1.36}, "charges_of_unlike_sites_e": {"Cu1": -1.11, "Cu2": -1.26, "Cu3": -0.92, "Cu4": -0.99, "Al1": 1.28, "Al2": 1.44}, "mean_basin_volumes_Å3": {"Zr": 14.4, "Cu": 16.6, "Al": 8.8}}, "structure": {"cell": {"a": 5.55, "b": 4.119, "c": 8.81, "beta": 102.28}, "sites": [["Zr", "2e", 0.1061, 0.25, 0.2681], ["Cu", "2e", 0.0835, 0.25, 0.5858], ["Cu", "2e", 0.5206, 0.25, 0.7028], ["Cu", "2e", 0.5456, 0.25, 0.1551], ["Cu", "2e", 0.8047, 0.25, 0.9536], ["Al", "2e", 0.2321, 0.25, 0.8993], ["Al", "2e", 0.6445, 0.25, 0.4514]], "relaxed_in": "r²SCAN", "starting_structure": "a calculated one from the Alexandria database"}, "ground_state": {"method": "r²SCAN", "program": "our DFT code", "energy_above_hull_meV_per_atom": 64, "magnetic_order": "none"}, "run_times": {"this_property": ["Our DFT code, r²SCAN single point with Bader charges (14 atoms, 486 k-points): 51 s on 16 vCPUs (Intel Xeon)."]}}